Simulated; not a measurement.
{"formula": "SrIn2O4", "space_group": "Pnma", "property": "point defect", "of": {"defect": "Li on Sr's site"}, "method": {"name": "r²SCAN supercell at one k-point, searched from several starting structures in PBEsol, corrected for its size, and set against HSE06's band edges, with the energies of the states that are stable or nearly so from a larger supercell of 168 atoms", "program": "VASP 6.6.1, with our DFT code for the band edges and the permittivity, and pydefect 0.10.1 for the correction", "known_error": "Twenty-four acceptors' levels were 0.26 eV from measured ones on average, and mostly too deep; formation energies were 0.5 eV off for Schottky and Frenkel pairs, nearly all in halides, and a like calculation of neutral oxygen vacancies was 0.8 eV off; those tests had no larger supercell, with which 21 acceptors' error fell from 0.22 to 0.16 eV."}, "notes": ["Charges from +1 to −1 were calculated, in a supercell of 84 atoms whose images lie 9.8 Å apart. There, at one mean-value k-point, away from Γ, VASP relaxed 25 defect structures with PBEsol, and then, with r²SCAN, the best at each charge that the defect held. A relaxation stops, often at its first step in the second functional, once it is predicted to gain under 4 meV more in the first or 8 meV in the second, and that gain is counted. One that runs out of steps may have up to 50 meV left. The size correction (after Kumagai and Oba) uses a static permittivity of 12.5 to 14.5 by axis.", "This Li has no valence electron left to give once the defect's charge is −1, so at +1 the further holes are on the host's atoms. Only the nearest neighbours are listed, so longer bonds may be left out. HSE06 often makes so wide a gap too narrow, by a few tenths of an eV or, in the widest, by over 2 eV, so levels may lie further from one edge or both than is given, and one just inside the true gap may be missed. The edges' error also passes into the formation energies of charged states, and of those with a shallow or localised carrier.", "The remaining notes are on the crystal's structure and ground state.", "The gap in r²SCAN is typically 20 to 30% too narrow, by our tests."], "values": {"host_band_gap_eV": 3.46, "stable_charges": [1, -1], "transition_levels": [{"charges": "+1/-1", "above_valence_band_eV": 0.96, "below_conduction_band_eV": 2.51}], "formation_energy_with_fermi_level_at_valence_band_top_eV": {"+1": 0.73, "-1": 2.64}, "formation_energy_with_fermi_level_in_mid_gap_eV": 0.91, "growth_for_these_energies": {"favours_the_defect": "most", "chemical_potentials_from_elements_at_0_K_eV": {"Li": -2.62, "Sr": -5.34}, "in_equilibrium_with": ["O₂ gas at 1000 K and 1 bar", "solid In₂O₃ from the Materials Project", "solid LiInO₂ from the Materials Project"]}}, "structure": {"cell": {"a": 9.85, "b": 3.276, "c": 11.531}, "sites": [["Sr", "4c", 0.2442, 0.25, 0.1526], ["In", "4c", 0.0695, 0.25, 0.3887], ["In", "4c", 0.0812, 0.25, 0.8939], ["O", "4c", 0.0805, 0.25, 0.5745], ["O", "4c", 0.2933, 0.25, 0.8334], ["O", "4c", 0.3792, 0.25, 0.5211], ["O", "4c", 0.4773, 0.25, 0.2828]], "relaxed_in": "r²SCAN", "starting_structure": "a measured one from the Crystallography Open Database"}, "ground_state": {"method": "r²SCAN", "program": "our DFT code", "energy_above_hull_meV_per_atom": 0, "magnetic_order": "none"}, "notes_on_the_results": {"notes": ["Aligned by the mean electrostatic potential, HSE06's valence-band top lies 0.72 eV below r²SCAN's, and its conduction-band bottom 0.15 eV above r²SCAN's, whose gap is 2.60 eV with the supercell's settings. Unless it is said below, a deep level stays put while those edges move, so its depth changes by that edge's shift.", "With r²SCAN, VASP also relaxed the states that are stable or nearly so in a larger supercell, of 168 atoms whose images lie 13.9 Å apart, and corrected them likewise. That changed their energies by −0.04 eV at +1, −0.04 eV at 0 with the hole trapped and −0.07 eV at −1. The results include those changes, while the structures, the relaxation that follows a capture and any other state's energy are the first cell's. Counting from the valence-band top, the first cell alone gave (+1/−1) at 0.97 eV.", "The level (+1/−1) takes more than one electron at once (negative U), and there the charge 0 lies 0.12 eV higher with its hole self-trapped (and its self-interaction taken out).", "At a charge of −1, it has 4 O at 2.19 to 2.22 Å, where Sr had 8 O at 2.54 to 2.74 Å (of which 4 O are now 3.32 to 3.48 Å away), and lies 0.8 Å off the site. At a charge of +1, it has 4 O at 1.95 to 2.47 Å, where Sr had 8 O at 2.54 to 2.74 Å (of which 4 O are now 3.01 to 3.54 Å away), and lies 0.7 Å off the site, and one O atom has moved 1.2 Å off its site, and two O have formed a bond of 1.55 Å.", "The following capture's numbers are only for information, and aren't settled, since one of its two states is never stable. At a charge of 0 the defect can capture an electron from the conduction-band bottom, which frees 2.63 eV. The atoms then move, by 2.2 amu^½ Å in mass-weighted distance, and give 0.93 eV to phonons, so the emission peaks at 1.70 eV. Of that relaxation, 0.30 eV is the correction for the cell's size, mostly for the ions' polarisation beyond it. The motion and its forces are only those within the cell. By the forces that set off that motion, the phonons' mean energy is 49 meV, and so the Huang–Rhys factor is 19. That makes the band 0.50 eV wide at half its height in the cold, and 0.58 eV at 300 K. The two states' parabolas cross 0.77 eV up, which is the classical barrier to capture without light. Any error in HSE06's gap passes into these energies. This capture is at the level (0/−1), 0.83 eV above the valence-band top and 2.63 eV below the conduction-band bottom. That isn't among the levels above, since the state at a charge of 0 misses being stable by 0.12 eV where it comes nearest. In that state the hole traps itself. 57% of its orbital is on one O, with 24% in all on two more O nearby. The first O's 3 bonds to In, of 2.21 to 2.24 Å, lengthen by between 0.05 and 0.17 Å, its bond to Li, of 2.22 Å, lengthens by 0.11 Å, and its bond to Sr, of 2.51 Å, lengthens by 0.05 Å.", "With the Fermi level at the valence-band top, the formation energy is 1.81 eV at a charge of 0. By these runs that charge is never stable.", "O₂ is taken as no richer than at 1000 K and 1 bar, and all else is at 0 K. With the Fermi level less than 0.82 eV below the conduction-band bottom its energy is below zero, so it would form until it had pushed the Fermi level back."]}, "run_times": {"this_property": ["Our DFT code, r²SCAN single point (28 atoms, 24 k-points): 14 s on 4 vCPUs (Intel Xeon 6975P-C).", "Our DFT code, HSE06 single point with band energies (28 atoms, 24 k-points, bands at 7 k-points): 2.5 min on 16 vCPUs (AMD EPYC).", "Our DFT code, r²SCAN single point with band energies (28 atoms, 81 k-points, bands at 4 k-points): 41 s on 4 vCPUs (Intel Xeon Platinum 8259CL).", "Our DFT code, r²SCAN DFPT Γ-point phonons, permittivity and Born charges with their ground state (28 atoms, 48 k-points, further k-points of its own for the field's response): 22 min on 4 vCPUs (Intel Xeon Platinum 8259CL).", "pydefect, finite-size charge corrections, 36 runs: 2 to 4 s each on 4 vCPUs (AMD EPYC), summing to 1.7 min.", "Its runs, timed or not, include those on the perfect crystal, and any on an element, but not those behind its hull of competing phases."]}}